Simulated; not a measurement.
{"property": "migration barrier of a dopant or an impurity", "host": "GaSb", "host_structure": "zinc-blende", "guest": "La", "defect": "interstitial La", "charge": 3, "unpaired_electrons": 0, "choice_of_charge": "Only this charge was tried. It needn't be the stable one at a given Fermi level.", "definition": "The highest point of the lowest path that was found on which the guest can travel without end in at least one direction, counted from the defect's lowest form (a form is a relaxed local minimum), at a fixed charge and spin. As for diffusion in equilibrium, the path needn't pass through that form, though a guest that starts there has to get out of it first. The guest may take a host atom's site while that atom stays beside it (within 3.3 Å for the lowest form, unless the path has a lower one, and about 4.7 Å on the way, or 0.3 Å more in the larger cell). It leaves out the energy to form the defect, and any trapping at others.", "method": "Plane-wave PAW DFT in our DFT code, on the host's r²SCAN lattice, with the supercell fixed and all atoms free. Forms were relaxed from many starts and joined by climbing-image elastic bands, in r²SCAN at 420 eV, in 64 sites with 2×2×2 k-points. The search then went on from its low forms and hops in 128 sites with one mean-value k-point. In all it took 45 relaxations and 10 bands in r²SCAN. r²SCAN's barrier is from single points on the deciding structures, at 520 eV with 2×2×2 k-points. HSE06's adds to each of those the change from r²SCAN to HSE06 in the 64-site cell, where both relaxed the forms and the bands. HSE06 had no search of its own. The barrier has no spin polarisation. Single points at 420 eV, with the searches' k-points, then tested the lowest form and the highest saddle against r²SCAN's triplet and, if that lay under 2.5 eV above, against a start with opposite spins. Warnings about magnetism can come from those. A charged cell has a uniform background, and no correction, which would nearly cancel in a barrier. There is no zero-point, thermal, spin–orbit or added dispersion term.", "known_errors": "Against measured barriers of interstitials, r²SCAN missed 13 in covalent semiconductors, mostly silicon, by 0.11 eV on average (at worst 0.75 too low); 5 of H, Li and He in TiO₂, SnO₂ and In₂O₃ by 0.42 eV on average (at worst 1.15 too low); and 10 loosely measured ones, most in nitrides, by 0.43 eV on average (at worst 1.15 too low). HSE06 did about as well. None was of a halogen or in HfO₂, ZrO₂ or Al₂O₃, and a measured barrier can include trapping or be along a harder direction. The search can miss a lower form or path. A second one, with other random starts and twice the effort, moved 3 of 97 barriers by over 0.1 eV. VASP, on the same structures, came within 0.02 eV of 18 r²SCAN barriers of closed-shell defects in hosts with a gap, on average, and 0.11 at worst.", "migration_barrier_eV": {"r2SCAN": 1.85, "HSE06": 1.94}, "r2SCAN_barrier_is_for_travel": "in all three dimensions", "directions": {"about": "These are r²SCAN's as relaxed, and those by extent count from form A. Directions and planes are in the conventional cell, and stand for their equivalents, which together may span more dimensions than one path does. All but the lowest had a lighter search, and so are upper bounds.", "r2SCAN_barriers_by_extent_of_travel_eV": {"in all three dimensions": 1.81}}, "path": {"about": "Structures and energies here are r²SCAN's as relaxed, before the final single points, and energies count from form A. A letter stands for all of a form's copies by symmetry, and a hop may be taken either way. Up to five of the lowest forms are listed, with those on the path. Other atoms than those named may lie well off their sites.", "forms": {"A": {"r2SCAN_energy_eV": 0.0, "is": "La between the sites. Nearest to the guest are 4 Ga at 2.94 to 2.95 Å and 6 Sb at 3.19 to 3.20 Å."}, "B": {"r2SCAN_energy_eV": 0.63, "is": "La between the sites. Nearest to the guest are 4 Sb at 2.94 to 2.95 Å and 6 Ga at 3.22 to 3.25 Å."}}, "hops": [{"hop": 1, "between": ["A", "B"], "largest_moves": "La by 2.6 Å", "r2SCAN_energies_along_it_eV": [0.0, 0.18, 1.0, 1.81, 1.34, 0.81, 0.63], "is_the_highest": true}], "a_sequence_of_hops_that_repeats": [1, 1], "at_the_highest_saddle": "Nearest to the guest are 3 Sb at 2.94 to 2.96 Å and 3 Ga at 2.95 to 2.97 Å."}, "r2SCAN_as_relaxed_by_sites_in_the_supercell_eV": {"64": 1.88, "128": 1.81, "64, for the larger cell's form and saddle": 1.88}, "structures": {"about": "The cells are the host's r²SCAN ones. The atoms are those within 4.5 Å of the guest, in Å from it, as r²SCAN relaxed them. The saddle needn't lie beside the lowest form.", "space_group": "F-43m (216)", "conventional_cell_ang": [[6.132, 0.0, 0.0], [0.0, 6.132, 0.0], [0.0, 0.0, 6.132]], "supercell_ang": [[0.0, 12.265, 12.265], [12.265, 0.0, 12.265], [12.265, 12.265, 0.0]], "lowest_form": ["La 0.00 0.00 0.00", "Ga -1.70 1.70 1.70", "Ga -1.70 -1.70 -1.69", "Ga 1.71 1.71 -1.70", "Ga 1.71 -1.70 1.71", "Sb -0.01 0.01 -3.19", "Sb -0.01 -3.20 0.01", "Sb 3.20 0.00 0.00", "Sb -0.01 3.20 0.00", "Sb -0.01 0.00 3.20", "Sb -3.20 0.00 0.00"], "highest_saddle": ["La 0.00 0.00 0.00", "Sb 1.01 -2.57 -1.00", "Sb 1.01 1.00 2.57", "Ga -0.87 2.69 0.85", "Ga -0.87 -0.85 -2.69", "Sb -2.59 1.01 -1.01", "Ga 2.72 -0.85 0.85", "Sb -2.14 -2.13 2.13", "Ga -0.67 -0.66 3.83", "Ga -0.67 -3.83 0.66", "Ga -3.85 -0.66 0.66", "Ga 2.30 2.32 -2.32", "Sb 3.92 0.82 -0.82", "Sb 0.80 3.92 -0.82", "Sb 0.80 0.82 -3.92"]}, "warnings_in_any_run_including_those_set_aside": {"cutoff_below_recommended": "The cutoff of 420 eV is below the recommended 500 eV.", "neb_end_point": "The last end point has a residual force of 0.1 eV/Å, so the barrier from this end point is underestimated.", "lost_moment": "An atom or the cell lost its initial magnetic moment."}, "run_times": ["a first look at one charge, with several r²SCAN relaxations side by side, in our DFT code (65 atoms): 900 s on 16 vCPUs (AMD EPYC).", "a stretch of the search, which is many r²SCAN relaxations and elastic bands, in our DFT code, 2 runs (65 to 129 atoms): 1,475 to 6,092 s each on 16 vCPUs (AMD EPYC).", "r²SCAN single point, in our DFT code, 2 runs (65 atoms): 80 to 87 s each on 16 vCPUs (AMD EPYC).", "r²SCAN single point, at the higher cutoff and on the finer mesh, in our DFT code, 2 runs (129 atoms): 201 to 231 s each on 16 vCPUs (AMD EPYC).", "relaxations in r²SCAN and then in HSE06, in our DFT code (65 atoms): 364 s on 16 vCPUs (AMD EPYC).", "elastic bands in r²SCAN and then in HSE06, with their ends' relaxations, in our DFT code (65 atoms): 869 s on 32 vCPUs (AMD EPYC).", "HSE06 single point, in our DFT code (65 atoms): 367 s on 16 vCPUs (AMD EPYC).", "r²SCAN single points that test a closed shell against spin-polarised states, in our DFT code (129 atoms): 538 s on 16 vCPUs (AMD EPYC).", "r²SCAN and HSE06 single points that test a closed shell against spin-polarised states, in our DFT code, 2 runs (65 atoms): 2,167 to 2,182 s each on 16 vCPUs (AMD EPYC)."]}